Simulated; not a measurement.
{"formula": "C12H12F5NO4Ti", "space_group": "P-1", "property": "relaxed structure and formation energy", "method": {"name": "r²SCAN+rVV10", "program": "dft", "known_error": "On molecular and organic crystals with hydrogen in our tests, none with a Hubbard U, it put 14 formation energies 0.1 eV per atom below their measured enthalpies, and made volumes 5% too small, on average. Its competing phases and elements may have used any of our builds. Put on one zero, their energies agreed within 0.13 meV per atom in nine of ten, but about one magnetic run in fifty ended in another state."}, "notes": ["The hull is built from a list of measured and predicted phases of these elements, in the same method. Most of those were relaxed by a learned potential and then loosely by DFT, which in a few left the potential's cell as it was.", "In our tests the cohesive energies of 22 transition metals missed by 0.4 eV per atom on average, and a compound carries its elements' errors in proportion.", "The formation energy leaves out zero-point energy, which matters with so much hydrogen.", "The cohesive energy is relative to free atoms, and not to free molecules.", "An organic compound can lie far above the hull and still keep, since its bonds change only over high barriers.", "The groups are judged by their atoms' distances, and leave out bonds to metals.", "A label such as H1 counts that element's sites, in the structure's order.", "Our list of phases has no other structure of this formula, so none was compared.", "In a crystal of molecules, the gap in r²SCAN+rVV10 was typically 35 to 45% narrower than by G₀W₀ in our tests."], "values": {"formation_energy_eV_per_atom": -0.691, "energy_above_hull_meV_per_atom": 385, "cohesive_energy_eV_per_atom": 4.86, "band_gap_eV": 3.01, "gap_is_direct": true, "least_direct_gap_eV": 3.01, "density_g_per_cm3": 1.95, "volume_Å3_per_atom": 9.15, "magnetic_order": "none", "covalent_groups_of_non_metals_per_formula_unit": {"C6H12NO3": 1, "C6F5O": 1}, "dimensions_of_bonding": 0, "is_polar": false, "nearest_neighbours_Å": {"H–C": 1.09, "C–O": 1.31, "C–F": 1.34, "N–C": 1.47, "Ti–O": 1.84}, "neighbours": {"N": "3 C (2 at 1.47 and 1 at 1.48 Å) and 1 Ti at 2.30 Å", "H1, H2, H3, H4, H5, H6, H7, H8, H9, H10, H11 and H12": "1 C at 1.09 to 1.10 Å", "Ti": "5 O at 1.84 to 2.07 Å and 1 N at 2.30 Å", "C1, C3 and C8": "2 H at 1.09 to 1.10 Å (107 to 109° apart), 1 N at 1.47 to 1.48 Å and 1 C at 1.51 to 1.52 Å (N–C–C 107 to 109°)", "C2, C4 and C12": "2 H at 1.09 to 1.10 Å (107 to 108° apart), 1 O at 1.40 to 1.42 Å and 1 C at 1.51 to 1.52 Å (O–C–C 107 to 108°)", "C5, C6, C7, C10 and C11": "1 F at 1.34 Å and 2 C at 1.38 to 1.40 Å", "C9": "1 O at 1.31 Å and 2 C at 1.40 Å", "O1, O3 and O4": "1 C at 1.31 to 1.41 Å and 1 Ti at 1.84 to 1.98 Å (C–O–Ti 126 to 127°)", "O2": "1 C at 1.42 Å and 2 Ti at 2.00 and 2.07 Å", "F1, F2, F3, F4 and F5": "1 C at 1.34 Å"}, "shortest_distances_of_other_pairs_Å": {"Ti–Ti": 3.33}, "lowest_mixture_of_other_formulas": [{"formula": "C", "share_of_atoms": 0.343}, {"formula": "(NH4)2TiF6", "space_group": "P-3m1", "share_of_atoms": 0.243, "formation_energy_eV_per_atom": -1.829, "structure_is_from": "the Materials Project"}, {"formula": "H2O", "space_group": "R-3", "share_of_atoms": 0.229, "formation_energy_eV_per_atom": -1.067, "structure_is_from": "the Materials Project"}, {"formula": "(H3O)Ti(H5O2)F6", "space_group": "Pna2_1", "share_of_atoms": 0.171, "formation_energy_eV_per_atom": -1.98, "structure_is_from": "the Materials Project"}, {"formula": "TiO2", "space_group": "Pbcn", "share_of_atoms": 0.014, "formation_energy_eV_per_atom": -3.38, "structure_is_from": "the Materials Project"}], "energy_above_that_mixture_meV_per_atom": 385}, "structure": {"cell": {"a": 7.037, "b": 6.953, "c": 13.775, "alpha": 103.59, "beta": 93.73, "gamma": 100.2}, "sites": [["N", "2i", 0.2253, 0.1121, 0.3425], ["H", "2i", 0.0306, 0.3096, 0.3604], ["H", "2i", 0.0574, 0.9173, 0.6081], ["H", "2i", 0.049, -0.0001, 0.2013], ["H", "2i", 0.0569, 0.3897, 0.5414], ["H", "2i", 0.092, 0.3634, 0.2219], ["H", "2i", 0.1762, 0.1905, 0.5477], ["H", "2i", 0.1636, 0.7912, 0.3187], ["H", "2i", 0.2266, 0.9332, 0.4454], ["H", "2i", 0.2638, 0.2949, 0.1396], ["H", "2i", 0.3016, 0.009, 0.1993], ["H", "2i", 0.4855, 0.183, 0.5945], ["H", "2i", 0.4967, 0.1337, 0.7145], ["Ti", "2i", 0.4918, 0.6491, 0.6128], ["C", "2i", 0.0734, 0.1978, 0.3964], ["C", "2i", 0.1555, 0.2993, 0.5039], ["C", "2i", 0.193, 0.0893, 0.2334], ["C", "2i", 0.2239, 0.3001, 0.2155], ["C", "2i", 0.2109, 0.4326, 0.9184], ["C", "2i", 0.2217, 0.4252, 0.8175], ["C", "2i", 0.2441, 0.6174, 0.9887], ["C", "2i", 0.2584, 0.9252, 0.3683], ["C", "2i", 0.2642, 0.5995, 0.7819], ["C", "2i", 0.2856, 0.793, 0.9564], ["C", "2i", 0.2977, 0.7833, 0.8556], ["C", "2i", 0.4718, 0.9196, 0.3628], ["O", "2i", 0.2639, 0.5913, 0.686], ["O", "2i", 0.3386, 0.4239, 0.5022], ["O", "2i", 0.3728, 0.4252, 0.2874], ["O", "2i", 0.4226, 0.8823, 0.5949], ["F", "2i", 0.164, 0.2627, 0.9485], ["F", "2i", 0.1857, 0.2448, 0.7507], ["F", "2i", 0.2334, 0.627, 0.0864], ["F", "2i", 0.3125, 0.9717, 0.0232], ["F", "2i", 0.34, 0.9558, 0.8269]], "relaxed_in": "r²SCAN+rVV10", "before_relaxation": {"source": "a measured one from the Crystallography Open Database", "space_group": "P-1", "cell": {"a": 7.098, "b": 7.223, "c": 13.93, "alpha": 103.98, "beta": 93.1, "gamma": 101.6}, "sites": [["N", "2i", 0.2272, 0.1211, 0.3439], ["H", "2i", 0.0287, 0.2931, 0.3683], ["H", "2i", 0.0371, 0.9103, 0.6024], ["H", "2i", 0.0543, 0.0294, 0.2117], ["H", "2i", 0.0702, 0.3756, 0.5402], ["H", "2i", 0.1042, 0.3577, 0.2293], ["H", "2i", 0.1743, 0.1983, 0.542], ["H", "2i", 0.1814, 0.8231, 0.3161], ["H", "2i", 0.2197, 0.9322, 0.4327], ["H", "2i", 0.2575, 0.3037, 0.1523], ["H", "2i", 0.2775, 0.0267, 0.199], ["H", "2i", 0.4916, 0.1511, 0.5993], ["H", "2i", 0.4976, 0.0997, 0.7053], ["Ti", "2i", 0.4919, 0.6453, 0.6108], ["C", "2i", 0.0744, 0.1982, 0.3994], ["C", "2i", 0.158, 0.2973, 0.5058], ["C", "2i", 0.1893, 0.1007, 0.236], ["C", "2i", 0.2229, 0.306, 0.2204], ["C", "2i", 0.2252, 0.4455, 0.9158], ["C", "2i", 0.233, 0.4383, 0.8165], ["C", "2i", 0.2494, 0.621, 0.9855], ["C", "2i", 0.2591, 0.9385, 0.3663], ["C", "2i", 0.267, 0.6066, 0.7816], ["C", "2i", 0.2828, 0.7913, 0.9542], ["C", "2i", 0.292, 0.782, 0.8549], ["C", "2i", 0.4718, 0.9403, 0.3641], ["O", "2i", 0.2663, 0.6007, 0.6862], ["O", "2i", 0.3414, 0.4215, 0.5036], ["O", "2i", 0.3768, 0.4259, 0.292], ["O", "2i", 0.4271, 0.8656, 0.5898], ["F", "2i", 0.1882, 0.2786, 0.9455], ["F", "2i", 0.2039, 0.2627, 0.7504], ["F", "2i", 0.2414, 0.6292, 0.0828], ["F", "2i", 0.3024, 0.9644, 0.0211], ["F", "2i", 0.3259, 0.951, 0.8273]]}}, "measured": ["Measured at 173 K: a = 7.098 Å, b = 7.223 Å, c = 13.930 Å, α = 103.98°, β = 93.10° and γ = 101.60° (Inorganic Chemistry, 2003; COD 4313313). The relaxed volume is 5.1% smaller. In the measured cell, the relaxed fractional coordinates put every atom but H within 0.20 Å of its measured place, and every H within 0.27 Å. A measured place of H is often rough, above all where it was found with X-rays, which hardly see H and put it too near the atom that it is bonded to."], "notes_on_the_results": {"notes": ["DFT reaches this structure both by itself and after a learned potential has taken the relaxation's first steps. No distortion of lower symmetry was looked for, except any that an order of spins or orbitals brings, so the crystal may be unstable against one.", "Its volume ends 5% smaller than in the measured structure from which it began. The calculation leaves out thermal and zero-point expansion.", "Through its 1 N and 5 O, Ti shares an edge with 1 Ti. That count leaves out C and F.", "The strongest bonds, judged by their lengths, form separate Ti₂C₂₄O₈N₂H₂₄F₁₀ groups, and the shortest contact between those is H–H at 2.24 Å. Between atoms other than H it is F–F at 2.74 Å.", "The formation energy is relative to N₂ molecules, H₂ molecules, ω-Ti (lower in r²SCAN+rVV10 than its usual form), graphite, O₂ molecules and F₂ molecules.", "The TiO₂ in the mixture lies 9 meV per atom below its usual form, which is in space group P4_2/mnm (COD 9001681).", "No moments survive from a start with parallel spins.", "The band gap is direct, at Γ."]}, "run_times": {"relaxation_and_ground_state": ["The learned potential PET-MAD, first guess at the structure, which DFT may not use (70 atoms): 46 s on 4 vCPUs (AMD EPYC).", "r²SCAN+rVV10 single point, 2 runs (70 atoms, spin-polarised): 22 s (18 k-points) and 26 s (16 k-points) on 16 vCPUs (Intel Xeon).", "r²SCAN+rVV10 relaxation, 4 runs (70 atoms): from 22 s (12 k-points, 6 steps) to 74 s (16 k-points, 13 steps) on 16 vCPUs (Intel Xeon), summing to 2.8 min.", "r²SCAN+rVV10 single point with band energies, 2 runs (70 atoms, 18 k-points): 22 s (bands at 7 k-points) and 53 s (bands at 72 k-points) on 16 vCPUs (Intel Xeon).", "Together these used 81 vCPU-minutes."]}}